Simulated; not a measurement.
{"formula": "CoO", "space_group": "Fm-3m", "property": "the elastic constants, and the bulk, shear and Young's moduli, in a hybrid", "method": {"name": "small strains in a hybrid, starting from the crystal as relaxed in r²SCANh", "program": "dft", "run_in": "r²SCANh", "as_run": ["The DFT code strained the relaxed crystal in r²SCANh. Its stresses aren't corrected for its coarse k-mesh, since r²SCAN may not hold this insulator's state."], "in_general": "The crystal is strained slightly along each independent direction, in the hybrid that relaxed it and its own magnetic order. Each cell's atoms are relaxed on a coarse k-mesh, and r²SCAN's change of stress on a fine one corrects for that, except in a magnetic or correlated insulator, or where a strain nearly closes r²SCAN's gap. The moduli are Hill's means at 0 K. The DFT code relaxes the crystal and each strained cell's atoms, and gives the stresses. Our own scripts combine them and fit the constants."}, "notes": ["The DFT code strained the relaxed crystal in r²SCANh. Its stresses aren't corrected for its coarse k-mesh, since r²SCAN may not hold this insulator's state."], "structure": {"cell": {"a": 4.234}, "sites": [["Co", "4a", 0, 0, 0], ["O", "4b", 0.5, 0.5, 0.5]], "relaxed_in": "r²SCANh", "starting_structure": "a measured one from the Crystallography Open Database"}, "values": {"bulk_modulus_in_GPa": 202, "shear_modulus_in_GPa": 80, "Young's_modulus_in_GPa": 211}, "notes_on_the_results": {"notes": ["Elastic constants in GPa (atoms relaxed under strains of about 1%, averaged over magnetic domains): C₁₁ = 311, C₁₂ = 148, C₄₄ = 78.3.", "A polycrystal, by Hill's mean: bulk modulus 202 GPa, shear modulus 79.5 GPa, Young's modulus 211 GPa, Poisson's ratio 0.33."]}, "run_times": {"this_calculation": ["r²SCANh relaxation in a fixed cell for the elastic constants, 5 runs (4 atoms, 196 k-points, spin-polarised, 1 step): 34 to 51 s each on 16 vCPUs (AMD EPYC), summing to 3.4 min."]}}